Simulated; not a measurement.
{"formula": "SrAg11Zn", "space_group": "C2/m", "property": "electric field gradients and quadrupole couplings", "method": {"name": "r²SCAN", "program": "dft", "known_error": "In our tests on 74 crystals, 83 quadrupole couplings of various elements lay typically 10% from the measured ones, and within 25% four times in five, though small ones can be far off."}, "notes": ["The gradients are for atoms at rest. Vzz is the tensor's principal value of largest size. A coupling is the size of eQVzz/h, for the isotope's tabulated quadrupole moment Q (Stone, IAEA, INDC(NDS)-0833, 2021). A site's number counts its element's sites in the structure's order."], "caution": "Some of these results are doubtful; see the notes after them.", "values": {"sites": {"Sr": {"Vzz_1e21_V_per_m2": 0.28, "asymmetry": 0.47, "isotope": "87Sr", "quadrupole_coupling_size_MHz": 2.06, "highest_NQR_line_MHz": 0.337}, "Ag1": {"Vzz_1e21_V_per_m2": 7.02, "asymmetry": 0.45}, "Ag2": {"Vzz_1e21_V_per_m2": 7.2, "asymmetry": 0.94}, "Ag3": {"Vzz_1e21_V_per_m2": -7.4, "asymmetry": 0.08}, "Ag4": {"Vzz_1e21_V_per_m2": 4.56, "asymmetry": 0.79}, "Zn": {"Vzz_1e21_V_per_m2": -4.8, "asymmetry": 0.3, "Vzz_axis": "at 38° to its shortest bond (to Ag)", "isotope": "67Zn", "quadrupole_coupling_size_MHz": 14.2, "highest_NQR_line_MHz": 4.17}}}, "structure": {"cell": {"a": 5.435, "b": 13.424, "c": 7.188, "beta": 109.72}, "sites": [["Sr", "2a", 0, 0, 0], ["Ag", "2c", 0, 0, 0.5], ["Ag", "4e", 0.25, 0.25, 0], ["Ag", "8j", 0.0986, 0.3908, 0.2272], ["Ag", "8j", 0.1619, 0.1773, 0.3538], ["Zn", "2d", 0, 0.5, 0.5]], "relaxed_in": "r²SCAN", "starting_structure": "a calculated one from the Alexandria database"}, "ground_state": {"method": "r²SCAN", "program": "dft", "energy_above_hull_meV_per_atom": 12, "magnetic_order": "none"}, "notes_on_the_results": {"notes": ["At Sr, Ag1, Ag2, Ag3 and Ag4, a coarser mesh of k-points may change the gradient by up to a quarter, or by 0.04 × 10²¹ V/m² where it is small.", "Where the asymmetry is near 1, Vzz's sign and axis say little."]}, "run_times": {"this_property": ["r²SCAN single point with electric field gradients, 2 runs (13 atoms): 23 s (420 k-points) and 29 s (756 k-points) on 16 vCPUs (AMD EPYC)."]}}